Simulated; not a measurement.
{"formula": "Ba4Sn2O", "space_group": "P2_1/m", "property": "Mössbauer parameters", "of": {"nucleus": "119Sn"}, "method": {"name": "r²SCAN", "program": "dft", "known_error": "In our tests its isomer shifts missed 27 measured ones by 0.12 mm/s on average, and its splittings were typically a quarter off, and too large for tin(II)."}, "notes": ["The parameters are for atoms at rest. Velocities are for the γ ray of 23.87 keV. The splitting has the sign of eQVzz, for the excited level's tabulated quadrupole moment Q of −132 mb (Stone, IAEA, INDC(NDS)-0833, 2021). A site's number counts its element's sites in the structure's order.", "The isomer shift is against CaSnO₃ or SnO₂, from the density at the nucleus by a straight line that is fitted to the measured shifts of 27 sites. How well it ranks similar crystals hasn't been tested.", "Spin–orbit coupling is left out, which can move the gradients at and beside Sn. In our tests it moved some heavy elements' by next to nothing, and Bi's in Bi₂Se₃ by over half.", "Where the asymmetry is near 1, the signs and Vzz's axis say little."], "caution": "The crystal's structure or ground state is in some doubt; see the notes after the results.", "values": {"sites": {"Sn1": {"isomer_shift_mm_per_s": 1.99, "quadrupole_splitting_mm_per_s": 1.34, "Vzz_1e21_V_per_m2": 14.0, "asymmetry": 0.99}, "Sn2": {"isomer_shift_mm_per_s": 1.99, "quadrupole_splitting_mm_per_s": -1.64, "Vzz_1e21_V_per_m2": 19.7, "asymmetry": 0.14, "Vzz_axis": "towards a neighbouring Sn"}}, "mean_isomer_shift_mm_per_s": 1.99}, "structure": {"cell": {"a": 8.376, "b": 7.612, "c": 8.923, "beta": 104.19}, "sites": [["Ba", "2e", 0.076, 0.25, 0.377], ["Ba", "2e", 0.5858, 0.25, 0.4387], ["Ba", "4f", 0.2723, 0.0026, 0.0656], ["Sn", "2e", 0.3591, 0.25, 0.7425], ["Sn", "2e", 0.9981, 0.25, 0.7585], ["O", "2e", 0.3152, 0.25, 0.2511]], "relaxed_in": "r²SCAN", "starting_structure": "a calculated one from the Alexandria database"}, "ground_state": {"method": "r²SCAN", "program": "dft", "energy_above_hull_meV_per_atom": 90, "magnetic_order": "none"}, "notes_on_the_results": {"notes": ["At Sn1 the asymmetry is so near 1 that the quadrupole splitting and Vzz have no sign.", "By Löwdin's projections, Sn1's valence shell holds 1.42 s and 3.09 p electrons, of which the p orbital along the axis of Vzz holds 0.86 electrons, and the two across it 1.12 each on average; Sn2's valence shell holds 1.42 s and 3.15 p electrons, of which the p orbital along the axis of Vzz holds 0.83 electrons, and the two across it 1.16 each on average. These counts move charge from anions to cations, so they compare only between sites with like neighbours, and to about 0.03 electron. In our tests such counts followed large changes of a gradient, but not always those of about 10%. In a few test crystals an s electron was worth about +3.6 mm/s of shift, and a p electron −0.4.", "The remaining notes are on the crystal's structure and ground state.", "The ground state's bands, in r²SCAN, touch or overlap only slightly, and that functional can close a real gap."]}, "run_times": {"this_property": ["r²SCAN single point with electric field gradients, 2 runs (14 atoms): 15 s (168 k-points) and 28 s (336 k-points) on 16 vCPUs (AMD EPYC).", "r²SCAN single point (14 atoms, 168 k-points): 23 s on 16 vCPUs (AMD EPYC).", "Together these used 18 vCPU-minutes."]}}